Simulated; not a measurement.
{"formula": "Mg2RhAu", "space_group": "P4/mmm", "property": "Bader charges", "method": {"name": "r²SCAN, with Bader's analysis of the density", "program": "our DFT code", "known_error": "In our tests on over 100 crystals, our DFT code's and VASP's mean charges of an element differed by 0.01 e in the median, and by about 0.3 e at most, in perchlorates, where our DFT code's match a calculation with all the electrons."}, "notes": ["A Bader charge is not an oxidation state: in a salt it's usually smaller, and in an alloy it also counts how the atoms share the space.", "Our own script averages the atoms' charges, and gives any maximum of the density on a bond between two like atoms of a non-metal or metalloid to those atoms.", "Electrons between the atoms, as in an electride, count as an atom's unless the density has a maximum there.", "The values leave out spin–orbit coupling."], "caution": "The crystal's structure or ground state is in some doubt; see the notes after the results.", "values": {"mean_charges_e": {"Mg": 1.6, "Rh": -1.71, "Au": -1.49}, "mean_basin_volumes_Å3": {"Mg": 5.3, "Rh": 25.7, "Au": 27.3}}, "structure": {"cell": {"a": 3.238, "c": 6.075}, "sites": [["Mg", "2g", 0, 0, 0.234], ["Rh", "1c", 0.5, 0.5, 0], ["Au", "1d", 0.5, 0.5, 0.5]], "relaxed_in": "r²SCAN", "starting_structure": "a calculated one from the Open Quantum Materials Database"}, "ground_state": {"method": "r²SCAN", "program": "our DFT code", "energy_above_hull_meV_per_atom": 0, "magnetic_order": "none"}, "notes_on_the_results": {"notes": ["The remaining notes are on the crystal's structure and ground state.", "Learned potentials relaxed some other structures of this formula and put them higher, and DFT didn't calculate them, so one may still be lower."]}, "run_times": {"this_property": ["Our DFT code, r²SCAN single point with Bader charges (4 atoms, 3,388 k-points): 17 s on 4 vCPUs (AMD EPYC)."]}}